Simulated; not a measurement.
{"title": "A matched pair for the selective deposition of HfO₂: HfCp₂Me₂, with aniline as the inhibitor, on W(110) and on SiO₂", "precursor": "HfCp₂Me₂ [bis(cyclopentadienyl)dimethylhafnium]", "inhibitor": "aniline", "co-reactant": "H₂O [water]", "series": ["Selective deposition: each precursor, after aniline, on two surfaces. The first is bare W(110), and the second is amorphous SiO₂ with 4.1 OH per nm²", "Selective deposition: HfCp₂Me₂ [bis(cyclopentadienyl)dimethylhafnium], after each inhibitor, on two surfaces. The first is bare W(110), and the second is amorphous SiO₂ with 4.1 OH per nm²"], "method": "Plane-wave PAW DFT, on periodic slabs. Learned potentials quenched any glass and proposed the poses and paths, and r²SCAN+rVV10 refined the lowest, so it gives the structures, bond lengths and charges. The other functionals' energies are single points on those structures, with hybrids only where the slab has a gap. A lower pose or path may exist, and only a few sorts of first reaction were searched. On a layer those were up to three sorts at what is left of the surface, and one attack on the inhibitor.", "known_errors": "Such calculations failed our test of whether they predict a measured selectivity. A kinetic rule, which we fixed beforehand, turned their energies into a call of growth on one surface, on the other, or with no selectivity. It was right for 22 of 50 published cases (44%), where always saying “no selectivity” is right for 25. Of the 25 selective cases it got 6 and had 3 backwards, and it called 9 of the other 25 selective. Where all the functionals agreed it was right for 19 of 38. On 24 further cases it got 11, as does that same guess. This tests the slabs, the energies and that rule together, and says nothing of any one energy's accuracy. The simpler comparisons of rates that are given here weren't tested themselves, and neither they nor the methods' agreement should be read as a forecast of whether or where a film grows. Each surface is one small, ideal patch, which is taken to stay as it is. A rate is that of the most reactive site that was found, however scarce, so a face with few such sites can seem as reactive as one with many. Steps, grain boundaries, dirt, later reactions, the precursor's decomposition in the gas and the growth of nuclei are left out, so a ratio of first steps' rates isn't a film's selectivity. This method's transition states missed our check against measurements: r²SCAN+rVV10 put 18 of 19, mostly of small molecules on silicon and metals, lower against the gas than experiments do, and was off by 0.38 eV on average (76% of their mean size, or 3.7 decades in a rate at 250 °C), and rev-vdW-DF2 by 0.30 eV (59%). A second check judged r²SCAN+rVV10's mean errors by pass marks that we fixed beforehand. Its measurements are mostly of small molecules, and its desorptions mostly of weakly bound ones, near 200 K. The 55 free-energy barriers to desorption from metals were 22% off, mostly too high, which passes, but is no better than guessing one value for all (rev-vdW-DF2 was 30% off, mostly too low, and misses). Without Au and Ag r²SCAN+rVV10's error is 32%, which would miss. The 31 on bare oxides and graphite were 18% off, which passes (rev-vdW-DF2 was 29% off, and misses). The 20 prefactors of desorption were 1.5 decades off, mostly too high, which only just passes, but is no better than guessing one value for all. The 16 free-energy barriers to a first reaction on metals were 26% off, mostly too low, which misses (rev-vdW-DF2 was 26% off, mostly too low, and misses). The 14 free-energy barriers to a layer's decomposition on metals were 51% off, mostly too high, which misses, and is no better than guessing one value for all (rev-vdW-DF2 was 50% off, and misses). The worst was four times too high, in a perfect layer that left its fragments no free site, and 3 more layers gave no value. The 10 chances that a precursor reacts at a collision were 4.2 decades off, too high in 8, which misses, and is no better than guessing one value for all (rev-vdW-DF2 was 4.0 decades off, too high in 8, and misses). About half of those references are our estimates from the dose that saturates a face, whereas the calculation is for its best site. The 12 chances that H₂ or CH₄ reacts at a collision with a metal were 1.6 decades off, too high in 12, which passes (rev-vdW-DF2 was 1.0 decades off, too high in 10, and passes). The 43 full layers' densities were 27% off, which misses. On metals the outcome was right for 42 of 43 molecules that react on heating, and 18 of 27 that leave whole, which misses. Another 5 of its slowest cases hadn't ended. No rate was checked for a precursor of Mo, Ru or Hf, on a native oxide, or for any precursor on a layer. The SiO₂ slab isn't in its lowest form. The values here count from the slab as it was prepared, unless they say otherwise.", "definitions": "Energies are electronic ones, in eV, with no zero-point term. A binding energy, a top and a reaction energy count from the surface and the molecule apart, and are negative where they lie lower. A reaction's top is its highest saddle, or what stands in for one, and its products may lie higher still. Its barrier is that top above the whole molecule's bound state, as it's given. No barrier was searched between that state and the gas or a path's start, so the desorption barrier is taken as the binding's size. A reaction's values are those of the site where its path was followed, and its product may lie lower at another. A table of the fastest reaction's rates takes each method's own fastest at each temperature. But on a layer each reaction's way in from the gas was followed too, and gives the top where it's the harder step. A layer's loss counts from the intact layer, with any co-reactant apart. It's that of one of the better-held molecules, so a weaker one may go sooner, and the last ones later. A method that has no value for it is given r²SCAN+rVV10's in the fates. Those and the uptakes are a freshly dosed layer's, before any co-reactant. A star marks what is bound to the surface, and ·H a molecule or ligand that has taken up a hydrogen.", "rates": {"about": "Rates are by transition-state theory, from each named method's energies on r²SCAN+rVV10's structures, with a value for each temperature. The spread is the range of the methods' logarithms. rev-vdW-DF2 and optB88-vdW are close kin, so their agreement shows little. Gases are ideal, with their translation, rigid rotation, symmetry number and spin. Calculated vibrations are r²SCAN+rVV10's harmonic ones, of the whole molecule and of the surface's light atoms that it engages. A small imaginary one counts as real, and any under 50 cm⁻¹ is raised to that. Estimated vibrations come from a rule of ours, which turns a gas's rigid motions into soft vibrations and is fitted to calculated ones, so their prefactors are only typical ones. On 919 calculated states, most of them outside that fit, it misses the free energy's thermal part by 12% on average (about 13-fold in a rate at 280 °C), and by far more with bulky ligands, so it's shifted to match a like calculated state where there is one. For a bulky precursor that is bonded or reacting on an insulator's layer, that shift instead comes from fits of ours to how tightly its structure is held, made on about 4,000 calculated states. With each face left out in turn, they miss those states' thermal part by 5% on average (about threefold in a rate at 250 °C). They're less sure in the most crowded states, and at a top that is no saddle. On a conductor's layer the same fits are used, and are less sure, since they were made on insulators. They're corrected there by half of their mean miss on the clean face, for that precursor or else for others. Every site is taken to cover 0.2 nm², to match the calculated one, to ignore its neighbours and to trap each molecule that strikes it while it's empty. Desorption follows from that by detailed balance. “At once” marks a constant over kT/h, about 10¹³ s⁻¹, where this theory fails and no spread is given. A reaction's rate is how fast an unreacted site is converted for good, if that were its only reaction. A product can fall back until its by-product leaves, or until a further step uses it up, which is assumed to take a second. Only the time that a site spends unreacted is counted, so a rate can exceed that step's. A layer's group that leaves as a molecule counts as lost only once it's in the gas. An H atom that splits off an arriving molecule on a metal is assumed not to return. The rate includes the wait for a molecule, so it can't exceed the collisions, and methods that all reach that limit may still differ on the barrier. Tunnelling, other conformers and a weakly bound molecule's free gliding are left out, so the spread isn't the whole error. These are single steps on an ideal face, and not rates of growth.", "celsius": [150, 250, 350], "pressures_Pa": {"precursor": 10, "inhibitor": 100, "co-reactant": 100}}, "surfaces": {"W(110)": {"is": "bare W(110)", "work_function_eV": {"r²SCAN+rVV10": 4.99}}, "SiO₂": {"is": "amorphous SiO₂ with 4.1 OH per nm²", "note": "This is one patch of 1.5 nm² of one glass, whose sites differ from each other and from other patches'. It has strained small rings, and hollows about 5 Å deep.", "slab's_band_edges_from_the_vacuum_eV": {"r²SCAN+rVV10": {"highest_filled": -8.15, "lowest_empty": -1.93}, "HSE06-D3(BJ)": {"highest_filled": -9.09, "lowest_empty": -1.75}}}}, "precursor_on_the_clean_surfaces": {"SiO₂": {"cell": "1.45 nm², 101 atoms before the gas, 1×1 k-points and 540 eV", "whole_molecule": {"held_by": "no bond or hydrogen bond, going by distances", "shortest_distances_Å": {"its C to the face's H": 2.1}, "bader_charge_of_the_bound_molecule_e": 0.06, "binding_energy_eV": {"r²SCAN+rVV10": -1.2, "rev-vdW-DF2": -1.09, "optB88-vdW": -1.44, "HSE06-D3(BJ)": -1.35, "ωB97M-V": -1.3, "spread": "0.35 eV (29%)"}, "vibrations": "calculated", "desorption": {"log10_prefactor_per_second_at_250_C": 18.1, "log10_rate_constant_per_second": {"r²SCAN+rVV10": [5.3, 7.8, 9.4], "rev-vdW-DF2": [6.6, 8.9, 10.3], "optB88-vdW": [5.5, 7.5], "HSE06-D3(BJ)": [3.4, 6.3, 8.2], "ωB97M-V": [4.1, 6.8, 8.6]}}}, "fastest_reaction_by_r²SCAN+rVV10_at_250_C": {"equation": "O–H* + HfCp₂Me₂ → O–Hf(C₅H₅)₂Me* + CH₄", "doubts": ["Some of these results are doubtful; see the notes after them."], "sort": "exchange of its Me with the face's O–H", "lengths_at_its_top_Å": {"O–H, parting": 1.31, "Hf–C, parting": 2.43, "H–C, forming": 1.32, "Hf–O, forming": 3.58}, "reaction_energy_with_the_by_product_in_the_gas_eV": {"r²SCAN+rVV10": -2.51, "rev-vdW-DF2": -2.42, "optB88-vdW": -2.74, "HSE06-D3(BJ)": -2.58, "ωB97M-V": -2.59, "spread": "0.32 eV (13%)"}, "desorption_barrier_of_the_by_product_eV": {"r²SCAN+rVV10": 0.16, "rev-vdW-DF2": 0.15, "optB88-vdW": 0.22, "HSE06-D3(BJ)": 0.18, "ωB97M-V": 0.18, "spread": "0.07 eV (44%)"}, "vibrations": "calculated", "log10_prefactor_per_second_at_250_C": 12.4, "notes_on_the_results": {"doubts": ["Another proposed path, which might be lower, came to nothing in DFT."]}}, "other_reactions": [{"equation": "O–H* + HfCp₂Me₂ → O–Hf(C₅H₅)Me₂* + CpH", "doubts": ["Some of these results are doubtful; see the notes after them."], "r²SCAN+rVV10": {"reaction_energy_with_the_by_product_in_the_gas_eV": -0.49}, "notes_on_the_results": {"doubts": ["Its saddle is very loose, or another motion's."]}}]}}, "inhibitor_on_the_clean_surfaces": {"W(110)": {"cell": "1.13 nm², 64 atoms before the gas, 3×3 k-points and 510 eV", "whole_molecule": {"held_by": "10 bonds between its C and the face's W and 1 bond between its N and the face's W", "shortest_distances_Å": {"its C to the face's W": 2.19, "its N to the face's W": 2.28}, "its_most_stretched_bond": "C–C, by 6%", "bader_charge_of_the_bound_molecule_e": -1.12, "binding_energy_eV": {"r²SCAN+rVV10": -3.68, "rev-vdW-DF2": -3.2, "optB88-vdW": -2.91, "spread": "0.77 eV (21%)"}, "vibrations": "calculated", "desorption": {"log10_prefactor_per_second_at_250_C": 19.5, "log10_rate_constant_per_second": {"r²SCAN+rVV10": [-24.6, -16.1, -10.4], "rev-vdW-DF2": [-18.8, -6.5], "optB88-vdW": [-15.3, -8.7, -4.2]}}}, "fastest_reaction_by_r²SCAN+rVV10_at_250_C": {"equation": "aniline → NHPh* + H*, by N–H scission", "doubts": ["Some of these results are doubtful; see the notes after them."], "sort": "scission of its N–H bond", "lengths_at_its_top_Å": {"N–H, parting": 1.38}, "bader_charge_of_the_gas's_atoms_at_its_end_e": -1.82, "vibrations": "calculated", "log10_prefactor_per_second_at_250_C": 13.5, "notes_on_the_results": {"doubts": ["By r²SCAN+rVV10 at 250 °C its H could return within a second, so its rate holds only if that H is carried off.", "Its reaction energy is that of a lower form of the product, to which no way was calculated."]}}, "other_reactions": [{"equation": "aniline → C₆H₆N* + H*, by C–H scission"}]}, "SiO₂": {"cell": "1.45 nm², 101 atoms before the gas, 1×1 k-points and 540 eV", "whole_molecule": {"held_by": "1 hydrogen bond between its N and the face's H", "shortest_distances_Å": {"its N to the face's H": 1.73}, "bader_charge_of_the_bound_molecule_e": 0.11, "binding_energy_eV": {"r²SCAN+rVV10": -1.13, "rev-vdW-DF2": -1.03, "optB88-vdW": -1.3, "HSE06-D3(BJ)": -1.16, "ωB97M-V": -1.17, "spread": "0.27 eV (24%)"}, "vibrations": "calculated", "desorption": {"log10_prefactor_per_second_at_250_C": 17.4, "log10_rate_constant_per_second": {"r²SCAN+rVV10": [5.1, 7.5, 9.0], "rev-vdW-DF2": [6.3, 8.5, 9.9], "optB88-vdW": [3.1, 5.8, 7.7], "HSE06-D3(BJ)": [4.7, 7.2, 8.8], "ωB97M-V": [4.7, 7.1, 8.7], "spread": [3.2, 2.7, 2.2]}}}, "fastest_reaction_by_r²SCAN+rVV10_at_250_C": {"equation": "OH* + aniline → NHPh* + H₂O", "doubts": ["Some of these results are doubtful; see the notes after them."], "sort": "condensation of its N–H with the face's O–H group", "lengths_at_its_top_Å": {"N–H, parting": 1.34, "O–H, parting": 1.34, "Si–N, forming": 1.85, "H–O, forming": 1.18}, "desorption_barrier_of_the_by_product_eV": {"r²SCAN+rVV10": 0.5, "rev-vdW-DF2": 0.38, "optB88-vdW": 0.46, "HSE06-D3(BJ)": 0.39, "ωB97M-V": 0.47, "spread": "0.12 eV (24%)"}, "vibrations": "calculated", "log10_prefactor_per_second_at_250_C": 11.8, "notes_on_the_results": {"doubts": ["An approximate top stands in for its transition state, so its rate is rough.", "Its top is a saddle that a separate search of ours found, and wasn't converged again here."]}}, "other_reactions": [{"equation": "aniline → NHPh* + H*, by N–H scission, opening one of the face's Si–O bonds", "r²SCAN+rVV10": {"reaction_energy_eV": -0.46}, "notes_on_the_results": {"doubts": ["At 250 °C its product mostly falls back."]}}]}}, "inhibitor_layers": {"W(110)": {"form": "a layer of C₆H₆N from aniline, held by N–W and C–W bonds (aniline → C₆H₆N* + ½ H₂)", "molecules_in_the_cell": 4, "molecules_per_nm2": 2.7, "height_Å": 3.5, "bonds_to_the_face": {"N–W": {"for_each_molecule": 2.0, "mean_Å": 2.21}, "C–W": {"for_each_molecule": 6.0}}, "share_of_the_face_hidden_from_above": 0.9, "widest_opening_from_above_Å": 1.9, "widest_opening_with_one_missing_Å": 4.2, "energy_of_adding_the_first_eV": {"r²SCAN+rVV10": -3.16, "rev-vdW-DF2": -2.84, "optB88-vdW": -2.62, "spread": "0.54 eV (17%)"}, "loss_by_H₂O": {"equation": "C₆H₆N* + H₂O → aniline + OH*", "doubts": ["Some of these results are doubtful; see the notes after them."], "note": "In r²SCAN+rVV10 its top is crossed far faster than this, and the rate is set by the escape of what leaves.", "vibrations": "calculated", "notes_on_the_results": {"doubts": ["The layer is crowded, in that its weakest molecule gains 1.6 eV less than a lone one in r²SCAN+rVV10. Any one molecule's loss can relieve that, so a fast loss may only thin the layer."]}}}, "SiO₂": {"form": "a layer of C₆H₆N from aniline, held by N–Si bonds, in place of some of the face's OH (aniline + OH* → C₆H₆N* + H₂O)", "molecules_in_the_cell": 5, "molecules_per_nm2": 3.4, "height_Å": 3.9, "bonds_to_the_face": {"N–Si": {"mean_Å": 1.7}}, "hydrogen_bonds": {"the face's O–H to its N": {"for_each_molecule": 0.2, "mean_Å": 1.78}, "its N–H to the face's O": {"for_each_molecule": 0.2, "mean_Å": 2.17}}, "share_of_the_face_hidden_from_above": 0.81, "widest_opening_from_above_Å": 3.2, "widest_opening_with_one_missing_Å": 4.3, "energy_of_adding_the_first_eV": {"r²SCAN+rVV10": 0.11, "rev-vdW-DF2": 0.12, "optB88-vdW": -0.07, "HSE06-D3(BJ)": -0.05, "ωB97M-V": 0.0, "spread": "0.19 eV (173%)"}, "notes_on_the_results": {"doubts": ["By r²SCAN+rVV10 this form wouldn't be taken up in 100 s at 100 Pa and then stay for a second, between 100 and 300 °C, so the layer may not form.", "At 200 °C, with the inhibitor at 100 Pa and what it gives off at 0.1 Pa, this layer's free energy is about 0.4 eV a cell above that of a layer of 1 molecule, by r²SCAN+rVV10 and a lone molecule's thermal terms. So it would fill only with more of the inhibitor, or less of that gas."]}}}, "precursor_on_a_full_layer": {"W(110)": {"cell": "1.48 nm², with 136 atoms in the slab and its layer, 2×2 k-points and a cutoff of 510 eV", "not_searched": ["The clean face's reaction HfCp₂Me₂ → C₁₂H₁₅Hf* + H*, by C–H scission wasn't searched here."], "whole_molecule": {"held_by": "no bond or hydrogen bond, going by distances", "shortest_distances_Å": {"its H to an inhibitor's H": 2.06}, "height_of_its_Hf_above_the_undisturbed_layer's_highest_heavy_atom_Å": 1.7, "bader_charge_of_the_bound_molecule_e": 0.0, "binding_energy_eV": {"r²SCAN+rVV10": -0.85, "rev-vdW-DF2": -0.72, "optB88-vdW": -0.96, "spread": "0.24 eV (28%)"}, "vibrations": "estimated", "desorption": {"log10_prefactor_per_second_at_250_C": 17.8, "log10_rate_constant_per_second": {"r²SCAN+rVV10": [9.0, 10.7, 11.8], "rev-vdW-DF2": [10.5, 11.9, 12.8], "optB88-vdW": [7.6, 9.6, 10.9], "spread": [2.9, 2.3, 1.9]}}}}, "SiO₂": "It wasn't calculated, since this layer isn't shown to stay at any of these temperatures, by any of the methods."}, "precursor_on_a_layer_with_one_molecule_missing": {"W(110)": {"cell": "1.48 nm², with 123 atoms in the slab and its layer, 2×2 k-points and a cutoff of 510 eV", "not_searched": ["No further reaction was searched, since in the learned potential the precursor reacts freely with the face itself."], "whole_molecule": {"held_by": "no bond or hydrogen bond, going by distances", "shortest_distances_Å": {"its C to an inhibitor's H": 2.26}, "height_of_its_Hf_above_the_undisturbed_layer's_highest_heavy_atom_Å": 2.9, "bader_charge_of_the_bound_molecule_e": -0.07, "binding_energy_eV": {"r²SCAN+rVV10": -1.09, "rev-vdW-DF2": -0.93, "optB88-vdW": -1.15, "spread": "0.22 eV (20%)"}, "vibrations": "estimated", "desorption": {"log10_prefactor_per_second_at_250_C": 17.8, "log10_rate_constant_per_second": {"r²SCAN+rVV10": [6.1, 8.4, 9.9], "rev-vdW-DF2": [8.0, 9.9, 11.2], "optB88-vdW": [5.4, 7.8, 9.4], "spread": [2.6, 2.1, 1.8]}}}, "fastest_reaction_by_r²SCAN+rVV10_at_250_C": {"equation": "HfCp₂Me₂ → Hf(C₅H₅)₂Me* + Me*", "doubts": ["Some of these results are doubtful; see the notes after them."], "sort": "scission of its Hf–Me bond", "lengths_at_its_top_Å": {"Hf–C, parting": 3.28}, "vibrations": "estimated", "log10_prefactor_per_second_at_250_C": 11.3, "notes_on_the_results": {"doubts": ["By r²SCAN+rVV10 at 250 °C its product mostly falls back, so its rate rests on the assumed further step, and would be higher if that is quicker, as when its parts move apart on the metal or one of them desorbs."]}}}, "SiO₂": "It wasn't calculated, since this layer isn't shown to stay at any of these temperatures, by any of the methods."}, "comparison": {"about": "These are calculated steps on ideal slabs, and no forecast of whether or where a film grows, even where the methods agree. A rule that we built on such steps called 22 of 50 published cases of selective deposition rightly (44%), where always saying “no selectivity” gets 25. What follows comes from the same states as the rates above. The precursor's uptake is how often an empty site gains it for at least a second. Where the bound molecule stays that long, every collision is assumed to count, less any that a calculated saddle before that state turns back. Otherwise it's the collisions times the chance of its likeliest reaction that leaves its central atom there. It has a range where a product can fall back or carry that atom off, or where the whole molecule, if it ignored its neighbours, would fill most sites but leaves within a second, as the further step that uses that state up takes a second or no time. Where r²SCAN+rVV10 has a by-product leave within that second, its calculated exit is the further step, and gives no range. By our own criterion the inhibitor stays where a lone molecule takes the layer's form within 100 s at 100 Pa, and then can't return to the gas within a second. A form that loses an H to a metal, or an acidic one to a bare metallic nitride's N or a metal's adsorbed O (whose hop to the metal is assumed), stays instead unless it's over 0.2 eV uphill in free energy, with that H adsorbed or gone as H₂ at 0.1 Pa, and always where we lack the H's energy. The layer is then taken to be complete, unless heat removes one of its molecules, or takes one over the top of a scission on a metal (other than a β hydrogen's), within a second, which may only thin it, and the precursor then has no rate. Nor has it where a form that wouldn't last crosses such a top, or loses one of two fragments other than H, sooner than it returns to the gas. Otherwise, where no form stays the surface is taken to be clean, though a few molecules may still break there, and where only another form does, whose layer wasn't calculated, the precursor has no rate. A layer is full by our own cut-off on what a further molecule gains, and a missing molecule's site is as it was before the inhibitor came. Further bonds, cross-links and reactions of a molecule's leftover ligands are left out, and only a few sorts of loss were searched. A form that has given off a by-product is assumed not to return, though on a hydroxylated oxide it might, by taking a neighbouring OH's proton.", "the_inhibitor's_fate": {"W(110)": {"note": "These leave out its decomposition, which has no calculated rate.", "r²SCAN+rVV10": ["stays unless it decomposes", "stays unless it decomposes", "stays unless it decomposes"], "rev-vdW-DF2": ["stays unless it decomposes", "stays unless it decomposes", "stays unless it decomposes"], "optB88-vdW": ["stays unless it decomposes", "stays unless it decomposes", "stays unless it decomposes"]}, "SiO₂": {"r²SCAN+rVV10": ["reacts too slowly to stay", "reacts too slowly to stay", "reacts too slowly to stay"], "rev-vdW-DF2": ["reacts too slowly to stay", "reacts too slowly to stay", "reacts too slowly to stay"], "optB88-vdW": ["reacts too slowly to stay", "reacts too slowly to stay", "reacts too slowly to stay"], "HSE06-D3(BJ)": ["reacts too slowly to stay", "reacts too slowly to stay", "reacts too slowly to stay"], "ωB97M-V": ["reacts too slowly to stay", "reacts too slowly to stay", "reacts too slowly to stay"]}}, "log10_of_the_precursor's_uptake_on_W(110)_over_that_on_SiO₂": {"without the inhibitor": {"r²SCAN+rVV10": [0.0, 0.0, 0.3], "rev-vdW-DF2": [0.0, 0.1, 0.4], "optB88-vdW": [0.0, 0.0, 0.0], "spread": [0.0, 0.1, 0.4]}}, "at_250_C": {"the inhibitor": "By r²SCAN+rVV10, on W(110) the inhibitor stays unless it decomposes, and on SiO₂ it reacts too slowly to stay. On W(110) no rate is given for the layer's loss by heat. On SiO₂ the inhibitor would react in about 10^4.9 s, so a longer dose or a slightly lower barrier would leave some of it. On SiO₂ the inhibitor's own barrier is rough, as its top is no saddle.", "without the inhibitor": "By r²SCAN+rVV10, on W(110) the precursor binds by 4.4 eV and stays, and is assumed to be taken up at every collision, which is an upper limit, as any barrier on its way in is left out. On W(110) its bound state already has a bond far longer than in the gas, and so is partly reacted. On SiO₂ the precursor is taken up by reacting (O–H* + HfCp₂Me₂ → O–Hf(C₅H₅)₂Me* + CH₄), at about 10^4 s⁻¹. Its calculated uptake is within tenfold on the two by all 3 methods. It's over 1 s⁻¹ on both by all 3 methods."}}, "run_times": {"about": "Measured hours of all the calculations that this pair draws on, most of which other records share. A card is a GPU.", "programs": ["dft", "dft", "PET-MAD-S 1.6.0", "simple-dftd3 1.7"], "r²SCAN+rVV10": {"core_hours": 1280.48, "card_hours": 0.38}, "rev-vdW-DF2": {"core_hours": 113.48}, "optB88-vdW": {"core_hours": 142.06}, "HSE06-D3(BJ)": {"core_hours": 2.82, "card_hours": 0.15}, "ωB97M-V": {"core_hours": 7.23, "card_hours": 0.3}, "searches, and other runs": {"core_hours": 480.67, "card_hours": 0.26}}}